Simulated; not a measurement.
{"formula": "Sr3Pd2Ga2", "space_group": "Pbcm", "property": "Bader charges", "method": {"name": "r²SCAN, with Bader's analysis of the density", "program": "our DFT code", "known_error": "In our tests on over 100 crystals, our DFT code's and VASP's mean charges of an element differed by 0.01 e in the median, and by about 0.3 e at most, in perchlorates, where our DFT code's match a calculation with all the electrons."}, "notes": ["Sites are numbered by element in the order of the structure's list, and are given only where an element's atoms differ by 0.05 e or more.", "A Bader charge is not an oxidation state: in a salt it's usually smaller, and in an alloy it also counts how the atoms share the space.", "Our own script averages the atoms' charges, and gives any maximum of the density on a bond between two like atoms of a non-metal or metalloid to those atoms.", "Electrons between the atoms, as in an electride, count as an atom's unless the density has a maximum there."], "structure": {"cell": {"a": 6.096, "b": 8.301, "c": 14.208}, "sites": [["Sr", "4d", 0.143, 0.2376, 0.25], ["Sr", "8e", 0.3588, 0.6077, 0.5987], ["Pd", "8e", 0.1268, 0.5288, 0.0902], ["Ga", "4c", 0.1155, 0.25, 0], ["Ga", "4d", 0.3329, 0.5878, 0.25]], "relaxed_in": "r²SCAN", "starting_structure": "a calculated one from the Alexandria database"}, "values": {"mean_charges_e": {"Sr": 1.28, "Pd": -1.2, "Ga": -0.73}, "charges_of_unlike_sites_e": {"Ga1": -0.39, "Ga2": -1.06}, "mean_basin_volumes_Å3": {"Sr": 21.1, "Pd": 28.7, "Ga": 29.5}}, "ground_state": {"method": "r²SCAN", "program": "our DFT code", "energy_above_hull_meV_per_atom": 4, "magnetic_order": "none"}, "run_times": {"this_property": ["Our DFT code, r²SCAN single point with Bader charges (28 atoms, 120 k-points): 51 s on 16 vCPUs (Intel Xeon)."]}}